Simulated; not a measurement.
{"formula": "NiF2", "space_group": "P4_2/mnm", "property": "the elastic constants, and the bulk, shear and Young's moduli", "method": {"name": "small strains, starting from the crystal as relaxed in revPBE+D3", "program": "our DFT code", "run_in": "revPBE+D3", "as_run": ["Our DFT code strained the relaxed crystal, in revPBE+D3."], "in_general": "The cell is strained slightly along each independent direction, its atoms are relaxed, and the elastic constants are read from the stresses, in the ground state's own method and magnetic order. The moduli are Hill's means for a dense polycrystal at 0 K. They say how a perfect crystal gives at first, and nothing of when it yields or breaks. Our DFT code, VASP or ABINIT gives the forces and stresses, and our own scripts fit the constants to them. Outside our DFT code they also relax the atoms, and they correct VASP's stress for its cutoff."}, "notes": ["Our DFT code strained the relaxed crystal, in revPBE+D3."], "caution": "Some of these results are doubtful; see the notes after them.", "values": {"bulk_modulus_in_GPa": 107, "shear_modulus_in_GPa": 36, "Young's_modulus_in_GPa": 98}, "structure": {"cell": {"a": 4.713, "c": 3.108}, "sites": [["Ni", "2a", 0, 0, 0], ["F", "4f", 0.3029, 0.3029, 0]], "relaxed_in": "revPBE+D3", "starting_structure": "a measured one from the Crystallography Open Database"}, "notes_on_the_results": {"notes": ["Elastic constants in GPa (atoms relaxed under strains of about 1%, x along a and y in the plane of a and b): C₁₁ = 123, C₁₂ = 103, C₁₃ = 81.6, C₃₃ = 191, C₄₄ = 39.3, C₆₆ = 89.2.", "A polycrystal, by Hill's mean: bulk modulus 107 GPa, shear modulus 36.2 GPa, Young's modulus 97.5 GPa, Poisson's ratio 0.35. The crystal is so anisotropic that the mean is only a rough guide, since Reuss's and Voigt's bounds put the shear modulus between 27.3 and 45.0 GPa."], "on_the_method": {"caveats": ["D3's coefficients change steeply with this crystal's size, which may have given it a false cell, energy, modulus or magnetic order."]}}, "run_times": {"this_calculation": ["Our DFT code, revPBE+D3 relaxation in a fixed cell for the elastic constants, 2 runs (6 atoms, 250 k-points, spin-polarised, 5 steps): 13 to 15 s each on 16 vCPUs (AMD EPYC).", "Our DFT code, revPBE+D3 relaxation in a fixed cell for the elastic constants, 3 runs (6 atoms, 250 k-points, spin-polarised): from 5 s (1 step) to 12 s (4 steps) on 4 vCPUs (AMD EPYC), summing to 27 s.", "Together these used 9.3 vCPU-minutes."]}}